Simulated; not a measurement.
{"formula": "Rb2IBr3", "space_group": "P4_2/nmc", "property": "spin–orbit splittings at the band edges", "method": {"name": "r²SCAN with spin–orbit coupling", "program": "dft", "known_error": "In our tests on 11 semiconductors with no atom heavier than tellurium, r²SCAN's split-off energies were typically 5% under the measured ones (in Carrier and Wei, arXiv:cond-mat/0403409), while its gaps are usually too narrow, and its spin splittings have had only one test against measurement (Sakano et al., arXiv:1205.3005)."}, "notes": ["The bands, and so the gap, were made self-consistent with spin–orbit coupling, with no atom moved.", "The crystal has an inversion, which with time reversal keeps every level twofold, so no band's spins are split.", "Coordinates of k are in the reciprocal axes of the conventional cell.", "The remaining notes are on the crystal's structure and ground state.", "The gap of a halide in r²SCAN+rVV10 is typically 25 to 35% too narrow, by our tests."], "values": {"r²SCAN_gap_without_the_coupling_eV": 1.66, "r²SCAN_gap_with_the_coupling_eV": 1.64, "valence_top_at": "near k = (0.44, 0.44, 0.5)", "conduction_bottom_at": "near k = (0.04, 0.04, 0.5)", "valence_spin_splitting_meV": 0, "valence_spin_splitting_coefficient_α_eV_Å": 0, "conduction_spin_splitting_meV": 0, "conduction_spin_splitting_coefficient_α_eV_Å": 0}, "structure": {"origin_choice": 2, "cell": {"a": 6.359, "c": 12.376}, "sites": [["Rb", "4d", 0.25, 0.25, 0.1181], ["I", "2a", 0.75, 0.25, 0.75], ["Br", "2b", 0.75, 0.25, 0.25], ["Br", "4c", 0.75, 0.25, 0.5259]], "relaxed_in": "r²SCAN+rVV10", "starting_structure": "a calculated one from the Alexandria database"}, "ground_state": {"method": "r²SCAN+rVV10", "program": "dft", "energy_above_hull_meV_per_atom": 90, "magnetic_order": "none"}, "notes_on_the_results": {"notes": ["Without the coupling, neither edge is a threefold level that lies clear of the other bands, so no split-off energy is given."]}, "run_times": {"this_property": ["r²SCAN single point, 2 runs (12 atoms): 12 s (18 k-points) and 21 s (72 k-points) on 4 vCPUs (Intel Xeon).", "r²SCAN single point with band energies, 6 runs (12 atoms, 18 k-points): from 13 s (bands at 10 k-points) to 23 s (bands at 30 k-points) on 4 vCPUs (Intel Xeon), summing to 95 s.", "r²SCAN+SOC single point with band energies (12 atoms, 18 k-points, with a search for the band edges over many further k-points): 39 s on 16 vCPUs (Intel Xeon).", "Together these used 19 vCPU-minutes."]}}